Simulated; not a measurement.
{"material": "Ni(001) on CdF₂(111) (fluorite structure)", "family": "metal films on oxides and halides", "design": {"metal": "Ni(001)", "substrate": "CdF2(111)"}, "interface": "Ni(001) on CdF₂(111) (fluorite structure)", "metal_structure": "fcc", "model": "A clean film on a clean face, at 0 K. It is strained to a common cell with at least six of its atoms to a layer, and never to a smaller one or a multiple of that, even where the two lattices match, so it usually meets the face at many different sites. The work of adhesion is the work to part them, or twice the metal's surface energy if that is less. The contact angle follows from it by the Young–Dupré equation.", "method": "r²SCAN+rVV10 with PAW at 450 eV, in the DFT code. The learned potential PET-MAD searched for the face's reconstruction and the film's placing, and DFT relaxed the lowest that it found, with the ceramic's lower half held and the film's outer layers rigid. There is no dipole correction. Each material's crystal and surface energy, and an insulator's band edges, were calculated once beforehand, and aren't among this design's timed runs.", "check_against_measurements": {"summary": "The work of adhesion was compared with published wetting, mostly read at second hand (Harding 1970, Ogino 1973, Li 1992, Gladkikh 2015, and others). Nearly all is of liquid drops, whose works were divided by 0.78, the median ratio of the liquids' measured tensions to the calculated surface energies. On 46 pairs, changes were 0.73 J/m² off, against 0.84 for predicting none, but changes of substrate alone were no better than predicting none, and Fe, Co and Ni on silica came out about 1 J/m² too low. So the least change is supported only for a change of metal. A single contact angle, fitted to all pairs, does better, at 0.60. Pairs that reacted in the laboratory were left out, though some are allowed here, such as Ti on MgO. The angle was not scored, and the height and the barrier are unchecked. Three pairs that were found later, on Y₂O₃ and BaTiO₃, were missed by 0.4 to 0.6 J/m², and leave those figures nearly as they are. Only 16 of the listed crystals were compared, so the rest are unchecked, as are films of Sb, Bi and compounds.", "properties": {"work of adhesion": {"bar": "missed, with an error in a change of 0.73 J/m² where at most 0.45 was allowed, and 73% of signs right where 80% were needed", "least_change_taken_as_resolved": "0.8 J/m²"}}, "failed": {"a work of adhesion's change between two substrates": "an error in a change of 0.68 J/m², against a bar of 0.45 and 0.60 for predicting no change"}}, "warnings": ["A barrier below about 1 eV may be no barrier at all, since r²SCAN's Fermi level stops near its own conduction edge, which lies up to 0.8 eV below HSE06's.", "The pair was screened for reactions by a potential with no spin, which can miss this metal's."], "work_of_adhesion_J_per_m2": 1.05, "work_to_part_J_per_m2": 1.05, "work_to_part_before_sides_relax_J_per_m2": 1.35, "work_to_part_by_PET_MAD_J_per_m2": 0.73, "given_back_as_sides_relax_J_per_m2": {"film": 0.05, "ceramic": 0.25}, "contact_angle_degrees": 130, "metal_surface_energy_J_per_m2": 2.91, "ceramic_surface_energy_mean_of_both_faces_J_per_m2": 0.61, "first_layer_above_highest_ceramic_atom_angstrom": 1.69, "first_layer_to_nearest_ceramic_atom": {"Ni–F": {"least_angstrom": 2.01, "mean_angstrom": 2.4, "film_atoms": 15, "film_atoms_near_the_least": 8, "near_means_within_angstrom": 0.35}, "Ni–Cd": {"least_angstrom": 2.74, "mean_angstrom": 3.13, "film_atoms": 15, "film_atoms_near_the_least": 6, "near_means_within_angstrom": 0.35}}, "in_the_top_angstrom_of_a_cell_of_the_bare_face": "1 F and 1 Cd", "area_angstrom2": 87.2, "film_principal_strains": [0.0029, -0.0349], "angle_as_laid_between_film_shortest_in_plane_bond_and_face_shortest_repeat_degrees": 5.2, "k_mesh": [3, 3, 1], "electron_barrier_with_HSE06_edges_eV": 0.5, "ceramic_HSE06_gap_on_its_mesh_eV": 5.28, "barrier_range_over_the_middle_atoms_eV": 0.67, "barrier_definition": "The bulk's HSE06 conduction edge, lined up on the electrostatic potential at the slab's middle atoms, less the slab's r²SCAN+rVV10 Fermi level. The range is the span of those atoms' line-ups. That span is between single sites of a thin, relaxed slab, and isn't the mean's error. In 173 test designs the innermost atoms alone moved the mean by at most about 0.25 eV.", "bulk_HSE06_and_r2SCAN_edges_seconds_on_16_CPUs": 9, "crystals": ["CdF₂ is indexed in Fm-3m, with a = 5.364 Å, as DFT relaxed it. It started from the Crystallography Open Database's entry 9009006, which PET-MAD relaxed first."], "structure_relaxed_by_PET_MAD": {"cell_angstrom": [[-1.897, 9.855, 0.0], [-7.586, -6.57, 0.0], [0.0, 0.0, 26.165]], "elements": ["F", "F", "F", "F", "F", "F", "F", "Cd", "Cd", "Cd", "Cd", "Cd", "Cd", "Cd", "F", "F", "F", "F", "F", "F", "F", "F", "F", "F", "F", "F", "F", "F", "Cd", "Cd", "Cd", "Cd", "Cd", "Cd", "Cd", "F", "F", "F", "F", "F", "F", "F", "F", "F", "F", "F", "F", "F", "F", "Cd", "Cd", "Cd", "Cd", "Cd", "Cd", "Cd", "F", "F", "F", "F", "F", "F", "F", "Ni", "Ni", "Ni", "Ni", "Ni", "Ni", "Ni", "Ni", "Ni", "Ni", "Ni", "Ni", "Ni", "Ni", "Ni", "Ni", "Ni", "Ni", "Ni", "Ni", "Ni", "Ni", "Ni", "Ni", "Ni", "Ni", "Ni", "Ni", "Ni", "Ni", "Ni", "Ni", "Ni", "Ni", "Ni", "Ni", "Ni", "Ni", "Ni", "Ni", "Ni", "Ni", "Ni", "Ni", "Ni", "Ni", "Ni", "Ni", "Ni", "Ni", "Ni", "Ni", "Ni", "Ni", "Ni", "Ni", "Ni", "Ni", "Ni", "Ni"], "positions_angstrom": [[-3.796, 2.188, 5.5], [-1.899, 5.473, 5.5], [-7.589, 2.188, 5.5], [-1.899, -1.097, 5.5], [-7.589, -4.382, 5.5], [-5.692, -1.097, 5.5], [-5.692, 5.473, 5.5], [-5.692, 1.092, 6.283], [-3.796, 4.377, 6.283], [-1.899, 7.662, 6.283], [-3.796, -2.193, 6.283], [-1.899, 1.092, 6.283], [-7.589, -2.193, 6.283], [-7.589, 4.377, 6.283], [-7.588, -0.002, 7.06], [-5.692, 3.282, 7.06], [-3.795, 6.568, 7.06], [-5.692, -3.288, 7.06], [-3.795, -0.002, 7.06], [-1.899, 3.282, 7.06], [-1.899, 9.853, 7.06], [-5.691, 1.094, 8.609], [-3.794, 4.379, 8.609], [-1.897, 7.664, 8.609], [-3.794, -2.191, 8.609], [-1.897, 1.094, 8.609], [-7.587, -2.191, 8.609], [-7.587, 4.379, 8.609], [-7.586, 0.0, 9.387], [-5.69, 3.285, 9.387], [-3.793, 6.57, 9.387], [-5.69, -3.285, 9.387], [-3.793, 0.0, 9.387], [-1.897, 3.285, 9.387], [0.0, 0.0, 9.387], [-3.776, 2.252, 10.341], [-1.84, 5.448, 10.306], [-7.547, 2.161, 10.3], [-1.869, -1.053, 10.187], [-7.664, -4.396, 10.252], [-5.734, -1.049, 10.214], [-5.699, 5.411, 10.181], [-7.614, 0.012, 12.058], [-5.704, 3.242, 12.025], [-3.842, 6.607, 11.661], [-5.709, -3.265, 11.651], [-3.775, -0.028, 11.74], [-1.91, 3.347, 12.024], [-1.819, 9.803, 11.882], [-3.788, 2.218, 12.663], [-1.896, 5.501, 12.62], [-7.611, 2.201, 12.908], [-1.95, -1.098, 12.435], [-7.603, -4.411, 12.492], [-5.68, -1.138, 12.452], [-5.713, 5.497, 12.396], [-5.438, 0.834, 13.505], [-3.898, 4.816, 13.542], [-2.26, 7.591, 13.479], [-3.893, -2.295, 13.424], [-1.853, 1.011, 13.364], [-7.272, -2.395, 13.622], [-7.576, 4.692, 13.42], [-4.175, 5.596, 15.395], [-4.81, 8.95, 15.486], [-6.19, 6.984, 15.368], [-7.579, 4.966, 15.369], [-8.967, 3.004, 15.467], [-2.795, 7.633, 15.392], [-5.444, 12.243, 15.495], [-6.833, 10.275, 15.384], [-8.247, 8.306, 15.442], [-9.634, 6.301, 15.418], [-3.431, 10.899, 15.34], [-5.576, 3.604, 15.489], [-8.903, 11.565, 15.486], [-10.262, 9.586, 15.494], [-4.033, 14.174, 15.497], [-2.483, 5.979, 17.171], [-3.113, 9.272, 17.154], [-4.485, 7.268, 17.133], [-5.892, 5.335, 17.135], [-7.287, 3.367, 17.182], [-8.682, 1.377, 17.188], [-3.73, 12.516, 17.167], [-5.141, 10.57, 17.165], [-6.537, 8.608, 17.143], [-7.893, 6.614, 17.133], [-9.314, 4.674, 17.133], [-5.769, 13.861, 17.189], [-7.16, 11.87, 17.191], [-8.546, 9.908, 17.176], [-9.937, 7.935, 17.184], [-4.186, 5.643, 18.932], [-4.818, 8.928, 18.932], [-6.208, 6.957, 18.932], [-7.599, 4.986, 18.932], [-8.99, 3.015, 18.932], [-2.795, 7.614, 18.932], [-5.45, 12.213, 18.932], [-6.841, 10.242, 18.932], [-8.232, 8.271, 18.932], [-9.622, 6.3, 18.932], [-3.427, 10.899, 18.932], [-5.576, 3.672, 18.932], [-8.864, 11.556, 18.932], [-10.255, 9.585, 18.932], [-4.059, 14.184, 18.932], [-2.478, 5.972, 20.665], [-3.111, 9.257, 20.665], [-4.502, 7.286, 20.665], [-5.892, 5.315, 20.665], [-7.283, 3.344, 20.665], [-8.674, 1.373, 20.665], [-3.743, 12.542, 20.665], [-5.134, 10.571, 20.665], [-6.525, 8.6, 20.665], [-7.915, 6.629, 20.665], [-9.306, 4.658, 20.665], [-5.766, 13.856, 20.665], [-7.157, 11.885, 20.665], [-8.548, 9.914, 20.665], [-9.938, 7.943, 20.665]]}, "structure_relaxed_by_DFT": {"cell_angstrom": [[-1.897, 9.855, 0.0], [-7.586, -6.57, 0.0], [0.0, 0.0, 26.165]], "elements": ["F", "F", "F", "F", "F", "F", "F", "Cd", "Cd", "Cd", "Cd", "Cd", "Cd", "Cd", "F", "F", "F", "F", "F", "F", "F", "F", "F", "F", "F", "F", "F", "F", "Cd", "Cd", "Cd", "Cd", "Cd", "Cd", "Cd", "F", "F", "F", "F", "F", "F", "F", "F", "F", "F", "F", "F", "F", "F", "Cd", "Cd", "Cd", "Cd", "Cd", "Cd", "Cd", "F", "F", "F", "F", "F", "F", "F", "Ni", "Ni", "Ni", "Ni", "Ni", "Ni", "Ni", "Ni", "Ni", "Ni", "Ni", "Ni", "Ni", "Ni", "Ni", "Ni", "Ni", "Ni", "Ni", "Ni", "Ni", "Ni", "Ni", "Ni", "Ni", "Ni", "Ni", "Ni", "Ni", "Ni", "Ni", "Ni", "Ni", "Ni", "Ni", "Ni", "Ni", "Ni", "Ni", "Ni", "Ni", "Ni", "Ni", "Ni", "Ni", "Ni", "Ni", "Ni", "Ni", "Ni", "Ni", "Ni", "Ni", "Ni", "Ni", "Ni", "Ni", "Ni", "Ni", "Ni"], "positions_angstrom": [[-3.796, 2.188, 5.5], [-1.899, 5.473, 5.5], [-7.589, 2.188, 5.5], [-1.899, -1.097, 5.5], [-7.589, -4.382, 5.5], [-5.692, -1.097, 5.5], [-5.692, 5.473, 5.5], [-5.692, 1.092, 6.283], [-3.796, 4.377, 6.283], [-1.899, 7.662, 6.283], [-3.796, -2.193, 6.283], [-1.899, 1.092, 6.283], [-7.589, -2.193, 6.283], [-7.589, 4.377, 6.283], [-7.588, -0.002, 7.06], [-5.692, 3.282, 7.06], [-3.795, 6.568, 7.06], [-5.692, -3.288, 7.06], [-3.795, -0.002, 7.06], [-1.899, 3.282, 7.06], [-1.899, 9.853, 7.06], [-5.691, 1.094, 8.609], [-3.794, 4.379, 8.609], [-1.897, 7.664, 8.609], [-3.794, -2.191, 8.609], [-1.897, 1.094, 8.609], [-7.587, -2.191, 8.609], [-7.587, 4.379, 8.609], [-7.586, 0.0, 9.387], [-5.69, 3.285, 9.387], [-3.793, 6.57, 9.387], [-5.69, -3.285, 9.387], [-3.793, 0.0, 9.387], [-1.897, 3.285, 9.387], [0.0, 0.0, 9.387], [-3.764, 2.232, 10.266], [-1.889, 5.469, 10.242], [-7.567, 2.153, 10.218], [-1.892, -1.07, 10.136], [-7.625, -4.386, 10.163], [-5.705, -1.072, 10.134], [-5.706, 5.452, 10.097], [-7.602, -0.047, 11.829], [-5.728, 3.264, 11.77], [-3.864, 6.609, 11.647], [-5.728, -3.253, 11.61], [-3.796, -0.02, 11.686], [-1.85, 3.361, 11.848], [-1.84, 9.821, 11.708], [-3.798, 2.317, 12.676], [-1.859, 5.469, 12.715], [-7.612, 2.176, 12.714], [-1.976, -1.102, 12.436], [-7.612, -4.429, 12.442], [-5.667, -1.091, 12.416], [-5.749, 5.494, 12.341], [-5.569, 0.953, 13.361], [-3.985, 4.683, 13.388], [-2.122, 7.689, 13.312], [-3.907, -2.283, 13.319], [-1.861, 1.031, 13.204], [-7.144, -2.441, 13.62], [-7.591, 4.582, 13.28], [-4.162, 5.608, 15.261], [-4.793, 8.953, 15.382], [-6.179, 6.963, 15.259], [-7.543, 4.977, 15.251], [-8.972, 3.023, 15.376], [-2.817, 7.627, 15.235], [-5.411, 12.229, 15.403], [-6.794, 10.276, 15.232], [-8.209, 8.318, 15.31], [-9.617, 6.27, 15.31], [-3.402, 10.908, 15.199], [-5.564, 3.604, 15.38], [-8.901, 11.558, 15.346], [-10.262, 9.584, 15.358], [-4.02, 14.175, 15.361], [-2.475, 5.977, 17.05], [-3.101, 9.264, 17.047], [-4.474, 7.27, 17.026], [-5.876, 5.326, 17.042], [-7.27, 3.35, 17.063], [-8.67, 1.374, 17.062], [-3.711, 12.529, 17.067], [-5.128, 10.568, 17.062], [-6.531, 8.609, 17.03], [-7.88, 6.617, 17.036], [-9.293, 4.67, 17.046], [-5.754, 13.859, 17.065], [-7.148, 11.874, 17.067], [-8.541, 9.91, 17.054], [-9.928, 7.946, 17.05], [-4.173, 5.644, 18.843], [-4.805, 8.929, 18.843], [-6.196, 6.958, 18.843], [-7.587, 4.987, 18.843], [-8.978, 3.016, 18.843], [-2.782, 7.615, 18.843], [-5.437, 12.214, 18.843], [-6.828, 10.243, 18.843], [-8.219, 8.272, 18.843], [-9.61, 6.301, 18.843], [-3.414, 10.9, 18.843], [-5.564, 3.673, 18.843], [-8.851, 11.557, 18.843], [-10.242, 9.586, 18.843], [-4.046, 14.185, 18.843], [-2.466, 5.973, 20.577], [-3.098, 9.258, 20.577], [-4.489, 7.287, 20.577], [-5.88, 5.316, 20.577], [-7.271, 3.345, 20.577], [-8.662, 1.374, 20.577], [-3.73, 12.543, 20.577], [-5.121, 10.572, 20.577], [-6.512, 8.601, 20.577], [-7.903, 6.63, 20.577], [-9.294, 4.659, 20.577], [-5.753, 13.857, 20.577], [-7.144, 11.886, 20.577], [-8.535, 9.915, 20.577], [-9.926, 7.944, 20.577]]}, "notes_on_the_results": {"warnings": ["The ceramic's top, from which the height is taken, is at its highest F, and 0.35 Å above the bare face's. Of the atoms in its outer 1 Å, 2 of 7 F have risen by 0.11 to 0.35 Å, 3 of 7 Cd have risen by 0.19 to 0.22 Å and 1 of 7 Cd has sunk by 0.15 Å. The rest have kept their heights within 0.1 Å."]}, "run_times": ["search of a film's placings with PET-MAD (123 atoms): 71 s on 16 vCPUs (AMD EPYC).", "r²SCAN+rVV10 relaxation of a slab (123 atoms): 512 s on 60 vCPUs (AMD EPYC).", "r²SCAN+rVV10 relaxation of a slab, 4 runs (60 to 63 atoms): 29 to 453 s each on 16 vCPUs (AMD EPYC, Intel Xeon).", "r²SCAN+rVV10 levels of a slab (123 atoms): 214 s on 60 vCPUs (Intel Xeon)."]}